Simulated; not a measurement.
{"formula": "La3ZnGaSe7", "space_group": "P6_3", "property": "self-trapping of a carrier as a small polaron", "of": {"carrier": "electron"}, "method": {"name": "r²SCAN+rVV10 supercell at one k-point, searched from several distortions in PBEsol, with the carrier's self-interaction avoided by taking its energy from an orbital of the distorted, neutral cell and its forces from a run with a twentieth of it, and corrected for the cell's size", "program": "VASP 6.6.1, with our DFT code for the permittivities, and pydefect 0.10.1 for the correction", "known_error": "In 34 cases in oxides and halides, of which only three were free holes, it agreed with measurement on whether a carrier traps itself."}, "notes": ["The remaining notes are on the crystal's structure and ground state.", "The gap in r²SCAN+rVV10 is typically 20 to 30% too narrow, by our tests."], "structure": {"cell": {"a": 10.616, "c": 6.366}, "sites": [["La", "6c", 0.1458, 0.3744, 0], ["Zn", "2a", 0, 0, 0.4359], ["Ga", "2b", "1/3", "2/3", 0.5872], ["Se", "2b", "1/3", "2/3", 0.2146], ["Se", "6c", 0.0934, 0.5736, 0.7328], ["Se", "6c", 0.1007, 0.2547, 0.4677]], "relaxed_in": "r²SCAN+rVV10", "starting_structure": "a guess, made by putting other elements into another crystal's structure, and relaxing or resizing it with learned potentials"}, "values": {"trapping_energy_eV": null}, "ground_state": {"method": "r²SCAN+rVV10", "program": "our DFT code", "energy_above_hull_meV_per_atom": 0, "magnetic_order": "none"}, "notes_on_the_results": {"notes": ["The supercell has 48 atoms, and its images lie 10.6 Å apart. In that cell, at one mean-value k-point, away from Γ, VASP relaxed two starting distortions with PBEsol, in which none gave a state that counts as trapped, and then the likeliest of them with r²SCAN+rVV10. In r²SCAN+rVV10, at that k-point, the undistorted cell's lowest empty orbital is 47% on La, 26% on Zn and 23% on Se, counting only what lies within spheres about the atoms, which would miss much of it if it is s-like. The electron's level is the energy of the lowest empty orbital of the distorted, neutral cell.", "Self-trapping energy: not settled, since the distortion binds the electron, but it spreads too far for this cell to show by how much.", "In the lowest structure in r²SCAN+rVV10 where the electron hasn't spread right through the cell, it gains 0.21 eV over a free one at the conduction-band bottom. That is only for information, and lacks the correction for the cell's size, which would probably raise it."]}, "run_times": {"this_property": ["Our DFT code, r²SCAN single point (24 atoms, 36 k-points): 31 s on 4 vCPUs (AMD EPYC).", "Our DFT code, r²SCAN single point (24 atoms, 96 k-points): 16 s on 16 vCPUs (AMD EPYC).", "Our DFT code, r²SCAN single point with band energies, 2 runs (24 atoms, 36 k-points): 29 s (bands at 37 k-points) and 53 s (bands at 55 k-points) on 16 vCPUs (AMD EPYC).", "Our DFT code, r²SCAN single point with band energies (24 atoms, 36 k-points, bands at 6 k-points): 40 s on 4 vCPUs (AMD EPYC).", "Our DFT code, r²SCAN DFPT Γ-point phonons, permittivity and Born charges with their ground state (24 atoms, 45 k-points, further k-points of its own for the field's response): 7.8 min on 16 vCPUs (Intel Xeon).", "pydefect, finite-size charge corrections: 2 s on 4 vCPUs (AMD EPYC)."]}}